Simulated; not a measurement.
{"formula": "ScIrGa", "space_group": "Pnma", "property": "Mössbauer parameters", "of": {"nucleus": "193Ir"}, "method": {"name": "r²SCAN", "program": "dft", "known_error": "These runs use's own PAW data, which differ from the ground state's."}, "notes": ["Spin–orbit coupling is left out, which can move the gradients at and beside Ir. In our tests it moved some heavy elements' by next to nothing, and Bi's in Bi₂Se₃ by over half."], "values": {"sites": {"Ir": {"isomer_shift_mm_per_s": 1.37, "quadrupole_splitting_mm_per_s": 4.35, "Vzz_1e21_V_per_m2": 26.8, "asymmetry": 0.57, "Vzz_axis": "at 86° to its shortest bond (to Ga)"}}}, "structure": {"cell": {"a": 6.38, "b": 4.257, "c": 7.491}, "sites": [["Sc", "4c", 0.0215, 0.25, 0.1845], ["Ir", "4c", 0.2604, 0.25, 0.8882], ["Ga", "4c", 0.1584, 0.25, 0.5651]], "relaxed_in": "r²SCAN", "starting_structure": "a calculated one from the Alexandria database"}, "ground_state": {"method": "r²SCAN", "program": "dft", "energy_above_hull_meV_per_atom": 9, "magnetic_order": "none"}, "notes_on_the_results": {"notes": ["The parameters are for atoms at rest. Velocities are for the γ ray of 73 keV. The splitting has the sign of eQVzz, for the ground level's tabulated quadrupole moment Q of +751 mb (Stone, IAEA, INDC(NDS)-0833, 2021).", "By Löwdin's projections in the DFT code, Ir's d orbitals hold 8.19 electrons, and dxy + dx²−y² − (dxz + dyz)/2 − dz² is −0.04, with z along the axis of Vzz. These counts move charge from anions to cations, so they compare only between sites with like neighbours, and to about 0.03 electron. A positive imbalance makes Vzz more positive, but uneven p orbitals, which aren't counted, often outweigh it.", "The isomer shift is against Ir metal, from the density at the nucleus by a straight line that is fitted to the measured shifts of 7 sites. So few sites make the known error itself unsure, and five of them are complex ions, which we calculated in salts of our own choice."]}, "run_times": {"this_property": ["r²SCAN single point with electric field gradients (12 atoms, 924 k-points): 2.9 min on 4 vCPUs (Intel Xeon).", "r²SCAN single point with electric field gradients on a coarser k-mesh as a check (12 atoms, 432 k-points): 32 s on 4 vCPUs (Intel Xeon).", "r²SCAN single point (12 atoms, 432 k-points): 50 s on 4 vCPUs (AMD EPYC).", "Together these used 17 vCPU-minutes."]}}